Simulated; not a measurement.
{"formula": "Ca3EuTi4O12", "space_group": "Pm", "property": "band gap", "method": {"name": "HSE06, without phonons or spin–orbit coupling", "program": "our DFT code", "known_error": "In our tests on three rock-salt chalcogenides of divalent europium, HSE06's gap was 1 to 1.5 eV narrower than the measured one, and we have no test on its other compounds."}, "notes": ["With divalent europium this gap depends on the code: VASP's is usually about 0.3 eV narrower than our DFT code's.", "HSE06 with spin–orbit coupling isn't set up here for magnets.", "The remaining notes are on the crystal's structure and ground state.", "r²SCAN can make the volume of a compound of divalent Eu 5% too small.", "r²SCAN can choose the wrong magnetic order in a metal."], "caution": "The crystal's structure or ground state is in some doubt; see the notes after the results.", "structure": {"cell": {"a": 5.398, "b": 7.667, "c": 5.468, "beta": 90.06}, "sites": [["Ca", "1a", 0, 0, 0], ["Ca", "1a", 0.4857, 0, 0.5041], ["Ca", "1b", 0.5014, 0.5, 0.5828], ["Eu", "1b", 0.9841, 0.5, 0.0796], ["Ti", "2c", 0.4918, 0.2474, 0.0425], ["Ti", "2c", 0.9926, 0.248, 0.5421], ["O", "1a", 0.5693, 0, 0.0653], ["O", "1a", 0.9181, 0, 0.5554], ["O", "1b", 0.0681, 0.5, 0.5345], ["O", "1b", 0.4282, 0.5, 0.0202], ["O", "2c", 0.2024, 0.2116, 0.2517], ["O", "2c", 0.28, 0.2086, 0.7547], ["O", "2c", 0.703, 0.2909, 0.3303], ["O", "2c", 0.7786, 0.2826, 0.8268]], "relaxed_in": "r²SCAN", "starting_structure": "a guess, made by putting other elements into another crystal's structure, and relaxing or resizing it with learned potentials"}, "values": {"band_gap_eV": 0.44, "gap_type": null, "least_direct_gap_eV": null, "band_gap_with_spin_orbit_eV": null}, "ground_state": {"method": "r²SCAN", "program": "our DFT code", "energy_above_hull_meV_per_atom": 0, "band_gap_eV": 0.0, "magnetic_order": "antiferromagnetic", "kind_of_order_is_decided_in_this_method": false}, "notes_on_the_results": {"notes": ["Whether the gap is direct is left open, since the calculated cell, of 40 atoms, is nearly 4 copies of a smaller one, whose bands it folds together.", "The remaining notes are on the crystal's structure and ground state.", "The magnetic order is undecided, since the lowest states are too close to rank with confidence.", "r²SCAN puts europium's filled 4f states too high, which often closes a gap. In that functional the crystal's electrons nearly fill whole bands, so the real one may well be a semiconductor."]}, "run_times": {"this_property": ["Our DFT code, HSE06 single point with band energies, 2 runs (40 atoms, 45 k-points, spin-polarised): 33 min (bands at 8 k-points) and 45 min (bands at 6 k-points) on 32 vCPUs (Intel Xeon).", "Our DFT code, PBEsol+U single point (40 atoms, 6 k-points, spin-polarised): 59 s on 4 vCPUs (Intel Xeon).", "Our DFT code, HSE06 single point (40 atoms, 45 k-points, spin-polarised): 19 min on 32 vCPUs (Intel Xeon).", "Together these used 52 vCPU-hours."]}}